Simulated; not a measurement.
{"title": "The resistivity that dilute C adds to Ni3Si", "method": "Plane-wave PAW DFT in our DFT code, at 570 eV with a Fermi–Dirac smearing of 0.1 eV. In a small cell of 64 sites, r²SCAN relaxed each defect from one or more shaken starts with no symmetry, and the lowest end was searched for lower electronic and magnetic states in each functional but LAK, which is run without spin, and only where r²SCAN finds no moment. A moment that gains under 0.01 eV is dropped. That form, and up to two within 0.2 eV of it, were then relaxed with their symmetry held in a large cell of 216 sites at the crystal's own lattice, which chose between them. The resistivity is that of a lone defect in the infinite metal, to all orders in the large cell's self-consistent potential (on 3×3×3 k-points), and is averaged over its equivalent sites and orientations. One at.% is one defect for each 100 of the crystal's atoms. At the Si site, a separate search in that small cell began with the guest in holes beside the empty site, or in the place of an unlike neighbour that had moved onto it. A few of its lowest new ends were further starts, and were ranked in the large cell too. One is taken if it's lower by about 0.02 eV or more. PBEsol, RPBE and LAK take the same structure, scaled to their own volume of the crystal. It's the cold, dilute limit, with no phonons, clusters or Kondo effect, and with no spin–orbit coupling unless that is named.", "our tests": "In our r²SCAN tests on about ten symmetric defects in six good metals, a denser mesh or a smearing of 0.04 eV changed the resistivity by at most 2%, and a cell of half the size by at most 4% (or 5% for one very weak scatterer). On 28 impurities' places, about twice as many fresh starts of the same kinds found nothing lower by more than about 0.01 eV, but other kinds of start often did. The functionals' spread is no bound on the error. Every guest between the sites also had a separate search, which began with it in a host atom's place. That found a lower form for about one in twelve, all in compounds, and their records give that form or tell of it. About half of all the guests between the sites also had a wider search in VASP, which led to a form lower than ours for about 4% of them, so some of the rest probably have one too. Where H, B, C, N, O, F, P, S, Cl or Ar stands for a host atom, it was also searched from farther off that site. That found a lower form or pair at about one site in five, as their records say. Other guests had that search only in a few roomy hosts. About 600 of the searched sites also had a wider search in VASP, which led to a still lower form or pair at about 4% of them, so some of the rest probably have one too.", "lab check": "This method passed its lab check on elemental metals. The main method differed from the measured residual resistivities of 67 solutes and vacancies, in 12 elemental metals, by 30% on average, where our limit for passing is 35%. The 6 vacancies were off by a factor of 1.6 on average (5 too high), and the 12 solutes in cobalt by a factor of 1.6 on average (11 too low). The worst was a magnetic solute, too low by a factor of 4.9 in r²SCAN, but within a quarter in three other functionals. The main method differed from 6 less certain values, among them Ru's only two, by a factor of 2.3 on average. We found no measurement for Rh, Ir or a compound.", "host": {"formula": "Ni3Si", "structure": "L12", "space group": "Pm-3m (221)", "a, b and c in r²SCAN, Å": [3.465, 3.465, 3.465]}, "defects": [{"defect": "C between the sites", "the added resistivity in the dilute limit, in µΩ·cm per at.%, as a mean over directions": {"r²SCAN": 37.5, "PBEsol": 44.3, "RPBE": 42.0, "LAK": 31.6}, "the methods' range, as % of their mean": 33, "that resistivity from the small cell, in r²SCAN": {"relaxed": 47.7}, "the relaxed defect, in r²SCAN": {"nearest atoms' distances from it, Å (and those of their sites in the perfect crystal)": ["6 Ni at 1.80 (1.73)"], "largest move of a host atom, Å": 0.11, "swelling of the crystal at a fixed number of sites, Å³, from the stress": 10.0, "Bader charge, e": -0.83, "host atoms' median Bader charges, e": {"Si": 0.47, "Ni": -0.16}}, "search": {"starts": 6, "of which ended in this form": 2, "next lowest ends, in r²SCAN": [{"eV higher, in the small cell": 1.16, "nearest atoms": {"Ni": 4, "Si": 2}, "shortest distance, Å": 1.84}]}, "doubts": ["Some of these results are doubtful; see the notes after them."], "notes_on_the_results": {"doubts": ["The small cell's value is 27% higher, so the large one's may not have converged."]}}, {"defect": "C bound to a vacancy on the Si site", "the added resistivity in the dilute limit, in µΩ·cm per at.%, as a mean over directions": {"r²SCAN": 18.8, "PBEsol": 19.8, "RPBE": 20.1, "LAK": 18.2}, "the methods' range, as % of their mean": 10, "that resistivity from the small cell, in r²SCAN": {"relaxed": 59.4, "with the host's atoms left on their sites": 17.1}, "the relaxed defect, in r²SCAN": {"nearest atoms' distances from it, Å (and those of their sites in the perfect crystal)": ["4 Ni at 1.84 (1.85)"], "largest move of a host atom, Å": 0.13, "distance from the site's middle, Å": 1.09, "swelling of the crystal at a fixed number of sites, Å³, from the stress": 1.0, "Bader charge, e": -0.71, "host atoms' median Bader charges, e": {"Si": 0.47, "Ni": -0.16}}, "search": {"starts": 7, "of which ended in this form": 5, "next lowest ends, in r²SCAN": [{"eV higher, in the large cell": 0.07, "nearest atoms": {"Ni": 5}, "shortest distance, Å": 1.83}, {"eV higher, in the small cell": 0.45, "nearest atoms": {"Ni": 5}, "shortest distance, Å": 1.9}]}, "doubts": ["Some of these results are doubtful; see the notes after them."], "notes_on_the_results": {"doubts": ["The small cell's value is 216% higher, so the large one's may not have converged."]}}, {"defect": "C bound to a vacancy on the Ni site", "the added resistivity in the dilute limit, in µΩ·cm per at.%, as a mean over directions": {"r²SCAN": 53.3, "PBEsol": 60.0, "RPBE": 57.9, "LAK": 48.1}, "the methods' range, as % of their mean": 22, "that resistivity from the small cell, in r²SCAN": {"relaxed": 67.6, "with the host's atoms left on their sites": 81.0}, "the relaxed defect, in r²SCAN": {"nearest atoms' distances from it, Å (and those of their sites in the perfect crystal)": ["4 Ni at 1.78 (1.74)", "1 Ni at 1.88 (1.89)"], "largest move of a host atom, Å": 0.1, "distance from the site's middle, Å": 1.57, "swelling of the crystal at a fixed number of sites, Å³, from the stress": 4.6, "Bader charge, e": -0.72, "host atoms' median Bader charges, e": {"Si": 0.47, "Ni": -0.16}}, "search": {"starts": 6, "of which ended in this form": 2, "next lowest ends, in r²SCAN": [{"eV higher, in the small cell": 0.42, "nearest atoms": {"Ni": 6}, "shortest distance, Å": 1.79}, {"eV higher, in the small cell": 1.14, "nearest atoms": {"Ni": 4, "Si": 2}, "shortest distance, Å": 1.86}, {"eV higher, in the small cell": 1.24, "nearest atoms": {"Ni": 4, "Si": 1}, "shortest distance, Å": 1.92}]}, "doubts": ["Some of these results are doubtful; see the notes after them."], "notes_on_the_results": {"doubts": ["The small cell's value is 27% higher, so the large one's may not have converged."]}}], "where it sits": {"about": "Each place's energy over the lowest one's, in eV, with any host atom that it replaces returned to the crystal. Vibrations are left out, and this doesn't say how much dissolves. The energies depend on the host's chemical potentials, and are given at the two outer bounds, where one of its own point defects costs nothing. A compound that forms a second phase first can stop an eV or more short of either. A functional is left out if those defects lack it, or if in it they would form by themselves. A place that is lowest at both bounds is lowest at any composition, and otherwise these don't settle it. The host's own defects that set the bounds are from separate runs, with a smearing of 0.03 or 0.1 eV.", "at the bound that is rich in Ni": {"between the sites": {"r²SCAN": 0.0, "PBEsol": 0.0, "RPBE": 0.0}, "bound to a vacancy on the Si site": {"r²SCAN": 0.6, "PBEsol": 0.54, "RPBE": 0.44}, "bound to a vacancy on the Ni site": {"r²SCAN": 1.21, "PBEsol": 1.43, "RPBE": 1.22}}, "at the bound that is rich in Si": {"between the sites": {"r²SCAN": 0.0, "PBEsol": 0.0, "RPBE": 0.0}, "bound to a vacancy on the Si site": {"r²SCAN": 2.11, "PBEsol": 2.35, "RPBE": 2.05}, "bound to a vacancy on the Ni site": {"r²SCAN": 0.7, "PBEsol": 0.83, "RPBE": 0.68}}, "halfway between those": {"between the sites": {"r²SCAN": 0.0, "PBEsol": 0.0, "RPBE": 0.0}, "bound to a vacancy on the Si site": {"r²SCAN": 1.36, "PBEsol": 1.44, "RPBE": 1.25}, "bound to a vacancy on the Ni site": {"r²SCAN": 0.96, "PBEsol": 1.13, "RPBE": 0.95}}}, "series": ["The resistivity of C between the sites in conductors for wiring", "The resistivity of foreign atoms between the sites of Ni3Si", "The resistivity of C in place of an atom in conductors for wiring", "The resistivity of foreign atoms on the Si site of Ni3Si", "The resistivity of foreign atoms on the Ni site of Ni3Si"], "structures, in r²SCAN": {"crystal": {"primitive vectors, Å": [[3.4647, 0.0, 0.0], [0.0, 3.4647, 0.0], [0.0, 0.0, 3.4647]], "atoms, Å": ["Si 0 0 0", "Ni 0 1.7323 1.7323", "Ni 1.7323 1.7323 0", "Ni 1.7323 0 1.7323"], "supercell, in primitive vectors": [[3, 0, 3], [0, 3, 3], [-3, 0, 3]]}, "C between the sites": {"place in the crystal, Å": [1.732, 1.732, 1.732], "nearest atoms, from there": ["C 0 0 0", "Ni 1.801 0 0", "Ni -1.801 0 0", "Ni 0 0 -1.801", "Ni 0 -1.801 0", "Ni 0 0 1.801", "Ni 0 1.801 0", "Si 1.795 -1.795 -1.795", "Si 1.795 1.795 -1.795", "Si 1.795 1.795 1.795", "Si -1.795 -1.795 -1.795", "Si -1.795 -1.795 1.795", "Si -1.795 1.795 1.795", "Si -1.795 1.795 -1.795", "Si 1.795 -1.795 1.795"]}, "C bound to a vacancy on the Si site": {"place in the crystal, Å": [0.0, 0.0, 0.0], "nearest atoms, from there": ["C 0 1.09 0", "Ni 0 1.701 1.734", "Ni 1.734 1.701 0", "Ni 0 1.701 -1.734", "Ni -1.734 1.701 0", "Ni 1.741 -0.029 1.741", "Ni 1.741 -0.029 -1.741", "Ni -1.741 -0.029 -1.741", "Ni -1.741 -0.029 1.741", "Ni -1.745 -1.767 0", "Ni 0 -1.767 -1.745", "Ni 0 -1.767 1.745", "Ni 1.745 -1.767 0", "Si 0 -3.429 0", "Si 3.448 -0.028 0", "Si 0 -0.028 3.448", "Si 0 -0.028 -3.448", "Si -3.448 -0.028 0", "Si 0 3.59 0"]}, "C bound to a vacancy on the Ni site": {"place in the crystal, Å": [0.0, 1.732, 1.732], "nearest atoms, from there": ["C -1.57 0 0", "Ni 1.664 0 -1.715", "Ni 1.664 -1.715 0", "Ni 1.664 0 1.715", "Ni 1.664 1.715 0", "Ni -1.668 0 1.777", "Ni -1.668 0 -1.777", "Ni -1.668 -1.777 0", "Ni -1.668 1.777 0", "Si 0.061 -1.788 -1.788", "Si 0.061 -1.788 1.788", "Si 0.061 1.788 1.788", "Si 0.061 1.788 -1.788", "Ni 3.419 0 0", "Ni -3.445 0 0", "Ni 0.012 0 3.488", "Ni 0.012 0 -3.488", "Ni 0.012 3.488 0", "Ni 0.012 -3.488 0", "Si 3.455 -1.724 -1.724", "Si 3.455 1.724 -1.724", "Si 3.455 1.724 1.724", "Si 3.455 -1.724 1.724"]}}, "run_times": ["r²SCAN relaxation of the perfect crystal in our DFT code (4 atoms): 9 s on 8 vCPUs (AMD EPYC).", "r²SCAN relaxations from several starts, without symmetry, in our DFT code, 4 runs (64 to 65 atoms): 385 to 2,409 s each on 16 vCPUs (AMD EPYC, Intel Xeon 6975P-C).", "r²SCAN search for lower electronic states in our DFT code, 3 runs (64 to 65 atoms): 280 to 471 s each on 16 vCPUs (AMD EPYC).", "PBEsol stresses of the perfect crystal, for its volume, in our DFT code (4 atoms): 13 s on 8 vCPUs (AMD EPYC).", "PBEsol search for lower electronic states in our DFT code, 3 runs (64 to 65 atoms): 164 to 173 s each on 16 vCPUs (AMD EPYC, Intel Xeon).", "RPBE stresses of the perfect crystal, for its volume, in our DFT code (4 atoms): 14 s on 8 vCPUs (AMD EPYC).", "RPBE search for lower electronic states in our DFT code, 3 runs (64 to 65 atoms): 73 to 372 s each on 16 vCPUs (AMD EPYC 9755, AMD EPYC 9R45, Intel Xeon).", "r²SCAN relaxation in our DFT code, 5 runs (216 to 217 atoms): 236 to 3,865 s each on 16 vCPUs (AMD EPYC, Intel Xeon).", "r²SCAN residual resistivity in our DFT code, 8 runs (64 to 217 atoms): 85 to 492 s each on 16 vCPUs (AMD EPYC, AMD EPYC 9755, Intel Xeon, Intel Xeon 6975P-C).", "PBEsol residual resistivity in our DFT code, 3 runs (216 to 217 atoms): 266 to 514 s each on 16 vCPUs (AMD EPYC, Intel Xeon, Intel Xeon 6975P-C).", "RPBE residual resistivity in our DFT code, 3 runs (216 to 217 atoms): 164 to 534 s each on 16 vCPUs (AMD EPYC, Intel Xeon 6975P-C).", "LAK stresses of the perfect crystal, for its volume, in our DFT code (4 atoms): 16 s on 8 vCPUs (AMD EPYC).", "LAK residual resistivity in our DFT code, 3 runs (216 to 217 atoms): 158 to 904 s each on 16 vCPUs (AMD EPYC, AMD EPYC 9R45, Intel Xeon).", "r²SCAN single point on the perfect supercell in our DFT code, 2 runs (64 to 216 atoms): 11 to 41 s each on 16 vCPUs (AMD EPYC, Intel Xeon).", "PBEsol single point on the perfect supercell in our DFT code (216 atoms): 33 s on 16 vCPUs (Intel Xeon 6975P-C).", "RPBE single point on the perfect supercell in our DFT code (216 atoms): 21 s on 16 vCPUs (AMD EPYC).", "r²SCAN stresses of the perfect crystal, for its volume, in our DFT code (4 atoms): 14 s on 8 vCPUs (Intel Xeon)."]}